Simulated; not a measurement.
{"formula": "Sm2Mn3Sb4S12", "space_group": "P-1", "property": "each d shell's own U and V, and the gap and moments with them", "method": {"name": "linear response for U and V in r²SCAN, starting from the crystal as relaxed in r²SCAN", "program": "dft", "settings": {"element": "Mn"}, "run_in": "r²SCAN+U+V", "as_run": ["The DFT code calculated U and V by linear response in r²SCAN, from small finite shifts of the levels, in the ground state's magnetic order and with no atom moved, and repeated that until they were self-consistent."], "by_quantity": ["band gap, spin moment of Mn: r²SCAN with its own U and V"], "in_general": "U, the repulsion within a d shell, and V, that with the ligands' p shells, come from their occupations' response to shifted levels, self-consistently in r²SCAN, on the ground state's structure and magnetic order. A U belongs to its functional and orbitals, here the 2+ ions'. Gaps missed measured ones by 0.4 eV on average in chlorides, bromides and chalcogenides, and 1 in oxides. MnF₂'s is over 3 eV too narrow. The DFT code calculates the states, their responses and each U and V. Our own scripts take means, gaps and orbitals' shares from its outputs, and the middle of any V that it gives only as a range.", "caveats": ["U and V are calculated, but the orbitals on which they act were chosen here partly for giving gaps nearer to some measured ones, perhaps including this crystal's.", "Our PAW files hold the 4f electrons of Sm in the core, as those of a trivalent ion, so its 4f moments and levels are left out unless a method treats that shell by name."]}, "notes": ["The DFT code calculated U and V by linear response in r²SCAN, from small finite shifts of the levels, in the ground state's magnetic order and with no atom moved, and repeated that until they were self-consistent."], "structure": {"cell": {"a": 3.877, "b": 10.202, "c": 12.133, "alpha": 93.6, "beta": 98.51, "gamma": 100.7}, "sites": [["Sm", "2i", 0.1135, 0.3455, 0.8622], ["Mn", "1a", 0, 0, 0], ["Mn", "2i", 0.2229, 0.9937, 0.3822], ["Sb", "2i", 0.2829, 0.7349, 0.8201], ["Sb", "2i", 0.493, 0.3351, 0.5523], ["S", "2i", 0.0832, 0.4712, 0.6526], ["S", "2i", 0.1373, 0.0857, 0.1964], ["S", "2i", 0.187, 0.862, 0.544], ["S", "2i", 0.2677, 0.443, 0.1018], ["S", "2i", 0.4174, 0.8187, 0.024], ["S", "2i", 0.478, 0.1967, 0.7123]], "relaxed_in": "r²SCAN", "starting_structure": "a measured one from the Crystallography Open Database"}, "values": {"mean_U_by_linear_response_in_r²SCAN_in_eV": 5.66, "mean_V_to_the_ligands_by_linear_response_in_r²SCAN_in_eV": 0.43, "band_gap_by_r²SCAN+U+V_in_eV": 1.39, "band_gap_by_r²SCAN+U_with_its_own_U_and_no_V_in_eV": 1.39, "largest_moment_of_an_atom_by_r²SCAN+U+V_in_μB": 4.45}, "notes_on_the_results": {"notes": ["U: Mn1 5.62 and Mn2 5.68 eV. V: Mn–S 0.52 eV at 2.43 Å and 0.26 eV at 3.05 Å, with 0.33 to 0.60 eV at lengths between.", "Raising the d levels of one Mn atom drives electrons out of its shell at 0.0532 per eV with the potential held, and at 0.0413 once the other electrons have responded, on average over the Mn atoms. U is roughly the difference of those two rates' reciprocals.", "Occupations of the natural d orbitals, out of 1: Mn1, 5.16 electrons, majority 0.99 × 5 and minority 0.10, 0.06, 0.02 × 3; Mn2, 5.17 electrons, majority 0.99 × 5 and minority 0.09, 0.06, 0.02 × 3.", "Band gap: U and V give 1.39 eV, the same U alone gives 1.39 eV, and plain r²SCAN gives 1.19 eV.", "Moments within atomic spheres, with U and V, with the same U alone and with neither, in turn: Mn1 4.44, 4.45 and 4.25; Mn2 4.45, 4.46 and 4.23 μB.", "Within 0.3 eV of the k-mesh's band edges, the valence band is 73% S p, 7% Sb p, 4% Mn d and 17% other orbitals, and the conduction band 26% Sb p, 10% S p and 62% other orbitals. Here d is counted on the 2+ ions' orbitals, and the other orbitals are all the rest, such as s bands and the other cations' empty shells."]}, "run_times": {"this_calculation": ["r²SCAN+U+V self-consistent Hubbard parameters by finite-difference linear response in the cell and a supercell, with ground states and bands (336 atoms, 1 k-point, spin-polarised): 3.4 h on 60 vCPUs (AMD EPYC)."]}}